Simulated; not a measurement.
{"formula": "PdPtSe4", "space_group": "P2/m", "property": "Bader charges", "method": {"name": "r²SCAN+rVV10, with Bader's analysis of the density", "program": "our DFT code", "known_error": "In our tests on over 100 crystals, our DFT code's and VASP's mean charges of an element differed by 0.01 e in the median, and by about 0.3 e at most, in perchlorates, where our DFT code's match a calculation with all the electrons."}, "notes": ["Sites are numbered by element in the order of the structure's list, and are given only where an element's atoms differ by 0.05 e or more.", "A Bader charge is not an oxidation state: in a salt it's usually smaller, and in an alloy it also counts how the atoms share the space.", "Our own script averages the atoms' charges, and gives any maximum of the density on a bond between two like atoms of a non-metal or metalloid to those atoms.", "Electrons between the atoms, as in an electride, count as an atom's unless the density has a maximum there.", "The values leave out spin–orbit coupling."], "values": {"mean_charges_e": {"Pd": 0.28, "Pt": 0.15, "Se": -0.11}, "charges_of_unlike_sites_e": {"Se1": -0.08, "Se2": -0.13}, "mean_basin_volumes_Å3": {"Pd": 15.9, "Pt": 17.9, "Se": 22.0}}, "structure": {"cell": {"a": 5.013, "b": 3.742, "c": 6.5, "beta": 90.19}, "sites": [["Pd", "1a", 0, 0, 0], ["Pt", "1f", 0, 0.5, 0.5], ["Se", "2m", 0.2608, 0, 0.3375], ["Se", "2n", 0.2549, 0.5, 0.8318]], "relaxed_in": "r²SCAN+rVV10", "starting_structure": "a calculated one from the Alexandria database"}, "ground_state": {"method": "r²SCAN+rVV10", "program": "our DFT code", "energy_above_hull_meV_per_atom": 4, "magnetic_order": "none"}, "run_times": {"this_property": ["Our DFT code, r²SCAN+rVV10 single point with Bader charges (6 atoms, 672 k-points): 12 s on 16 vCPUs (AMD EPYC)."]}}